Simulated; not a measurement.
{"what": "the Al 2p and O 1s XPS lines at a defect", "defect": "a vacancy of O", "place": "3.9 Å from the electrode's outer plane at interface 1, in the amorphous Al₂O₃", "stack": "amorphous Al₂O₃ between TiN(001) electrodes with 5.2 more O per nm²", "series": ["XPS lines: A vacancy of O, in a stack of amorphous Al₂O₃ between TiN(001) electrodes with 5.2 more O per nm², by its depth"], "model": "The clean cell has 312 atoms and an area of 116 Å², with sides of 10.8 and 10.8 Å. It repeats the electrode and the oxide with no vacuum, so it's a shorted capacitor with two interfaces, whose outer planes of metal are 18.9 Å apart. The electrode is 5 atomic planes of rock-salt TiN(001). It has r²SCAN's lattice. The oxide has 6 O atoms beyond its formula for each interface. So thin a glass lies partly in layers along the electrodes. The learned potential PET-MAD melted the oxide and cooled it over 19 ps to its bulk's density, with springs that kept the electrode whole and the layers from mixing. r²SCAN took the lowest of 3 such stacks, tried 14 local disturbances on it (none of the last round lowered it by over 0.06 eV), and relaxed its atoms and period. It is one model, and a real interface has many structures. A barrier comes from a straight line through the oxide's inner potentials, extended towards the metal, though in a glass they can bend. ", "method": "XPS binding energies by ΔSCF in VASP 6.6.1, with plane waves to 420 eV and PAW potentials, in the meta-GGA r²SCAN, the meta-GGA LAK and the GGA PBEsol, each self-consistent. A binding energy is the total energy with one core electron taken from one atom, less the ground state's, with the atoms held. The valence electrons relax about the hole. The hole is spherical and has no spin, and the other core electrons are frozen, so there are no multiplets, spin–orbit splittings, satellites or widths. The structures were relaxed beforehand in our DFT code's r²SCAN. The runs have the one k-point (¼, ¼, 0), 0.2 eV of Gaussian smearing and no spin. The electron goes to the Fermi level, so the cell stays neutral. The hole's periodic images are removed by this study's own model of a Gaussian charge between grounded plates, with the oxide's calculated optical permittivity. The metal's electrons screen the hole, partly on its own atom, whose gain is counted in the bands within about 1 eV of the Fermi level. Holes are made only in the metal and within about 5.5 Å of it, since in so small a cell a further one and its images can pull the oxide's conduction band down to the Fermi level. The defect has the lowest form that a search found near its site, from starts that were built by rule or proposed by learned potentials. It's named as it was built, and its bonds show what it became. Only a few of the added and near atoms have a hole. Most near ones were picked for a bond to an added atom or for the largest change of their potential in our DFT code, so they aren't typical. The Fermi level sets its charge. Its own images are removed by that model too, with the static permittivity and a charge that is fitted to the far atoms' levels. The PAW files are Al_GW, N, O and Ti_sv. Where mixing didn't settle, a run went on by direct minimisation, and any error from FEXCP is that first try's.", "known_errors": "Against measurements, this study's HSE06 values (r²SCAN's at metals) were off on average by 0.32 eV (28.4%) in 55 shifts of atoms at interfaces or defects (with the right sign in 50 of the 51 of 0.3 eV or more), 0.33 eV (12.1%) in 16 shifts between layers (with the right sign in 16 of the 16 of 0.3 eV or more) and 0.42 eV (42% of a typical shift of 1 eV) in 38 lines counted from another element's or from a metal's Fermi level. Our marks are 25% with nine right signs in ten for each of the first two groups, and 0.5 eV for the third. By those, the first misses. Without GeO₂'s values, whose miss led us to change Ge's PAW file, the first group was 0.29 eV (26.6%) off, and the first misses. 49 more measured values have no calculated one. A measured peak's assignment to a bonding is itself often inferred, and some were measured on another shell, as Ga's and Ge's 3d. Of the shifts in the first two groups, O's 12 were 0.50 eV (32.1%) off. As a test of the frozen core, HSE06's shifts between gas molecules were set against all-electron ΔSCF in PySCF: Al 2p was, on average over 2 shifts, 0.15 eV (12%) off; O 1s was, on average over 15 shifts, 0.02 eV (1%) off. The oxide's binding energies include this model's interface dipole, and are probably too high: against 18 measurements, such stacks' barriers for electrons in our DFT code's HSE06 were 0.8 eV off on average (25%) with oxidised interfaces and 1.3 eV (42%) with stoichiometric ones, mostly too low. In r²SCAN, in two stacks on Ru, a 4 × 4 mesh of k-points lowered the metal's line by 0.12 to 0.13 eV, which can be most of a metal atom's shift, and six of the oxide's by up to 0.06 eV (6% of a shift of 1 eV). In four stacks, twice the area moved eight of the oxide's lines by −0.07 to +0.12 eV. It raised most those whose hole draws part of an electron into the oxide, as happens where the barrier is low. ", "conventions": "A shift is positive where the binding energy is higher, and counts from a layer's mean line in the clean stack: Al 2p and O 1s from that of the amorphous Al₂O₃. A mean line is that of the layer's regular inner atoms, with their mean initial state and the mean screening of up to three of them. In the oxide they are those 3 to 5.5 Å from the metal, which screens them more than it would a thick film, and so unevenly that this zero is uncertain by a few tenths of an eV. A shift's initial-state part is that of the core's Kohn–Sham level in the ground state, and its final-state part is the rest, which comes from how the hole is screened. Each binding energy is calculated as a difference from the same line in a gas, and put on an absolute scale by the measured Al 2p at 79.33 eV in Al(C₅H₇O₂)₃ (as given in Schaaf, Lawrence Berkeley Laboratory preprint LBL-4176, 1975, on an old scale that is probably about 0.2 eV low) and O 1s at 539.9 eV in H₂O (as given in Huang, J. Chem. Theory Comput., 20, 7990, 2024). A shift uses no measured value. Bader charges are our DFT code's, in r²SCAN, without the hole. Atoms keep their numbers in the clean stack. A depth counts from the plane that divides two layers, which an interface's own atoms can lie on either side of. Added atoms follow the last. A change is an atom's binding energy with the defect, less its own in the clean stack. Places in Å count from the defect's centre, with z across the layers.", "mean_lines_of_the_clean_stack": [{"line": "Al 2p", "layer": "amorphous Al₂O₃", "inner_atoms": 20, "of_which_a_hole_counts_in_the_mean": 3, "shift_eV": "the zero", "Al 2p binding energy from the Fermi level, eV": {"r²SCAN": 74.41, "LAK": 74.45, "PBEsol": 74.41}, "standard_deviation_of_their_initial_state_shifts_in_PBEsol_eV": 0.33, "part of the line that is screening by the other layers, in the continuum model, eV": -0.52}, {"line": "O 1s", "layer": "amorphous Al₂O₃", "inner_atoms": 29, "of_which_a_hole_counts_in_the_mean": 3, "shift_eV": "the zero", "O 1s binding energy from the Fermi level, eV": {"r²SCAN": 530.75, "LAK": 530.79, "PBEsol": 530.82}, "standard_deviation_of_their_initial_state_shifts_in_PBEsol_eV": 0.58, "part of the line that is screening by the other layers, in the continuum model, eV": -0.48}], "the_same_atoms_in_the_clean_stack": [{"atom": "Al224", "place": "4.1 Å into the amorphous Al₂O₃ from the electrode's outer plane at interface 1", "bonds_angstrom": {"O147": 1.875, "O131": 1.88, "O290": 1.911, "O150": 1.912, "O164": 1.929, "O255": 2.249}, "bader_charge": 2.59, "Al 2p shift, eV": {"r²SCAN": -0.27, "LAK": -0.25, "PBEsol": -0.3}, "parts_of_PBEsol's_shift_eV": {"initial_state": -0.25, "final_state": -0.05}, "Al 2p binding energy from the Fermi level, eV": {"r²SCAN": 74.13, "LAK": 74.19, "PBEsol": 74.11}, "its_gain_of_electrons_with_the_hole_in_r²SCAN": 0.0}, {"atom": "O207", "place": "3.8 Å into the amorphous Al₂O₃ from the electrode's outer plane at interface 1", "bonds_angstrom": {"Al277": 1.78, "Al264": 1.781, "Al212": 1.933}, "bond_angles_degrees": [105, 113, 133], "bader_charge": -1.73, "O 1s shift, eV": {"r²SCAN": 0.27, "LAK": 0.25, "PBEsol": 0.27}, "parts_of_PBEsol's_shift_eV": {"initial_state": 0.25, "final_state": 0.02}, "O 1s binding energy from the Fermi level, eV": {"r²SCAN": 531.02, "LAK": 531.03, "PBEsol": 531.1}, "its_gain_of_electrons_with_the_hole_in_r²SCAN": 0.0}, {"atom": "O255", "place": "1.9 Å into the amorphous Al₂O₃ from the electrode's outer plane at interface 1", "bonds_angstrom": {"Ti125": 1.877, "Al175": 1.953, "Al169": 1.989, "Al224": 2.249}, "bader_charge": -1.48, "O 1s shift, eV": {"r²SCAN": -0.68, "LAK": -0.73, "PBEsol": -0.65}, "parts_of_PBEsol's_shift_eV": {"initial_state": 0.51, "final_state": -1.16}, "O 1s binding energy from the Fermi level, eV": {"r²SCAN": 530.07, "LAK": 530.06, "PBEsol": 530.17}, "its_gain_of_electrons_with_the_hole_in_r²SCAN": -0.01}], "with_the_defect": [{"place": "3.9 Å into the amorphous Al₂O₃ from the electrode's outer plane at interface 1", "atoms_with_a_hole": [{"atom": "Al224", "which": "2.2 Å from the defect's centre", "place": "4.0 Å into the amorphous Al₂O₃ from the electrode's outer plane at interface 1", "bonds_angstrom": {"O147": 1.761, "O290": 1.838, "O164": 1.879, "O131": 1.907, "O255": 1.999}, "bader_charge": 2.58, "Al 2p shift, eV": {"r²SCAN": 0.08, "LAK": 0.1, "PBEsol": 0.03}, "parts_of_PBEsol's_shift_eV": {"initial_state": 0.1, "final_state": -0.07}, "Al 2p binding energy from the Fermi level, eV": {"r²SCAN": 74.49, "LAK": 74.54, "PBEsol": 74.44}, "its_gain_of_electrons_with_the_hole_in_r²SCAN": 0.03, "change_eV": {"r²SCAN": 0.36, "LAK": 0.35, "PBEsol": 0.33}, "parts_of_PBEsol's_change_eV": {"initial_state": 0.36, "final_state": -0.03}}, {"atom": "O207", "which": "2.7 Å from the defect's centre", "place": "3.8 Å into the amorphous Al₂O₃ from the electrode's outer plane at interface 1", "bonds_angstrom": {"Al264": 1.782, "Al212": 1.804, "Al277": 1.819}, "bond_angles_degrees": [113, 116, 131], "bader_charge": -1.74, "O 1s shift, eV": {"r²SCAN": 1.03, "LAK": 1.04, "PBEsol": 0.96}, "parts_of_PBEsol's_shift_eV": {"initial_state": 0.88, "final_state": 0.08}, "O 1s binding energy from the Fermi level, eV": {"r²SCAN": 531.78, "LAK": 531.83, "PBEsol": 531.78}, "its_gain_of_electrons_with_the_hole_in_r²SCAN": 0.0, "change_eV": {"r²SCAN": 0.76, "LAK": 0.79, "PBEsol": 0.68}, "parts_of_PBEsol's_change_eV": {"initial_state": 0.62, "final_state": 0.06}}, {"atom": "O255", "which": "2.3 Å from the defect's centre", "place": "2.1 Å into the amorphous Al₂O₃ from the electrode's outer plane at interface 1", "bonds_angstrom": {"Al175": 1.888, "Al224": 1.999, "Al169": 2.048, "Ti125": 2.215}, "bader_charge": -1.64, "O 1s shift, eV": {"r²SCAN": -0.11, "LAK": -0.13, "PBEsol": -0.14}, "parts_of_PBEsol's_shift_eV": {"initial_state": 0.72, "final_state": -0.86}, "O 1s binding energy from the Fermi level, eV": {"r²SCAN": 530.64, "LAK": 530.66, "PBEsol": 530.69}, "its_gain_of_electrons_with_the_hole_in_r²SCAN": 0.0, "change_eV": {"r²SCAN": 0.57, "LAK": 0.6, "PBEsol": 0.52}, "parts_of_PBEsol's_change_eV": {"initial_state": 0.2, "final_state": 0.32}}], "near_atoms_angstrom": {"Al224": [-2.18, 0.29, 0.08], "Al175": [0.42, 0.77, -2.07], "O255": [-1.42, 0.48, -1.76], "Al212": [1.25, -1.93, -0.56], "O233": [0.75, -1.04, -1.99], "O290": [-2.15, -1.51, 0.43], "O207": [2.58, -0.81, -0.08], "O198": [-0.24, -2.75, -0.09], "O131": [-1.99, 0.74, 1.93], "O164": [-1.94, 2.16, 0.03], "O302": [2.25, 1.09, -2.0], "O272": [-0.1, 2.56, -2.05], "O256": [2.53, 1.1, 1.81], "Al264": [2.89, -0.69, 1.67], "O282": [1.66, -1.54, 2.58], "Al262": [-1.58, 2.53, 1.82], "Al165": [-1.94, -2.9, -0.79]}, "PBEsol's initial-state changes of the near atoms' lines, with no hole, eV": {"Al224 2p": 0.36, "Al175 2p": 0.05, "O255 1s": 0.2, "Al212 2p": 0.33, "O233 1s": 0.22, "O290 1s": 0.44, "O207 1s": 0.62, "O198 1s": 0.51, "O131 1s": 0.34, "O164 1s": 0.31, "O302 1s": -0.01, "O272 1s": -0.02, "O256 1s": 0.26, "Al264 2p": 0.29, "O282 1s": 0.15, "Al262 2p": 0.23, "Al165 2p": 0.49}}], "agreement_of_the_functionals_on_the_changes": {"margin": 0.1, "all methods": {"on_each_atom's_sign": {"agree": 3, "disagree": 0}, "on_each_pair's_order": {"agree": 3, "disagree": 0}}, "LAK against r²SCAN": {"on_each_atom's_sign": {"agree": 3, "disagree": 0}, "on_each_pair's_order": {"agree": 3, "disagree": 0}, "mean_difference": 0.0167, "mean_absolute_difference_as_percent_of_the_mean_size": 4.1, "mean_absolute_difference_in_changes_between_atoms_as_percent_of_their_mean_size": 10.0}, "PBEsol against r²SCAN": {"on_each_atom's_sign": {"agree": 3, "disagree": 0}, "on_each_pair's_order": {"agree": 3, "disagree": 0}, "mean_difference": -0.0533, "mean_absolute_difference_as_percent_of_the_mean_size": 9.5, "mean_absolute_difference_in_changes_between_atoms_as_percent_of_their_mean_size": 12.5}}, "median minutes for one hole on 32 CPUs, with each functional starting from the last one's orbitals": {"PBEsol": 8.6, "r²SCAN": 6.1, "LAK": 3.8}, "run_times": ["single points of the ground state in VASP, in PBEsol, then r²SCAN, then LAK, 2 runs (311 to 312 atoms): 1,322 to 1,538 s each on 32 vCPUs (AMD EPYC, Intel Xeon).", "single points with a core hole in VASP, in PBEsol, then r²SCAN, then LAK, 12 runs (311 to 312 atoms): 826 to 1,677 s each on 32 vCPUs (AMD EPYC, Intel Xeon)."]}